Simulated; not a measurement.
{"formula": "Sc3Rh5Pd2P2", "space_group": "I4/mmm", "property": "electric field gradients and quadrupole couplings", "method": {"name": "r²SCAN", "program": "dft", "known_error": "In our tests on 74 crystals, 83 quadrupole couplings of various elements lay typically 10% from the measured ones, and within 25% four times in five, though small ones can be far off."}, "notes": ["The gradients are for atoms at rest. Vzz is the tensor's principal value of largest size. A coupling is the size of eQVzz/h, for the isotope's tabulated quadrupole moment Q (Stone, IAEA, INDC(NDS)-0833, 2021). A site's number counts its element's sites in the structure's order."], "caution": "Some of these results are doubtful; see the notes after them.", "values": {"sites": {"Sc1": {"Vzz_1e21_V_per_m2": 0.21, "asymmetry": 0.0, "Vzz_axis": "along c", "isotope": "45Sc", "quadrupole_coupling_size_MHz": 1.12, "highest_NQR_line_MHz": 0.241}, "Sc2": {"Vzz_1e21_V_per_m2": -3.34, "asymmetry": 0.0, "Vzz_axis": "along c (towards a neighbouring Pd)", "isotope": "45Sc", "quadrupole_coupling_size_MHz": 17.8, "highest_NQR_line_MHz": 3.81}, "Rh1": {"Vzz_1e21_V_per_m2": -9.7, "asymmetry": 0.0}, "Rh2": {"Vzz_1e21_V_per_m2": 4.89, "asymmetry": 0.04}, "Pd": {"Vzz_1e21_V_per_m2": null}, "P": {"Vzz_1e21_V_per_m2": -0.8, "asymmetry": 0.0}}}, "structure": {"cell": {"a": 3.855, "c": 25.209}, "sites": [["Sc", "2a", 0, 0, 0], ["Sc", "4e", 0, 0, 0.1662], ["Rh", "2b", 0, 0, 0.5], ["Rh", "8g", 0, 0.5, 0.082], ["Pd", "4e", 0, 0, 0.2759], ["P", "4e", 0, 0, 0.3681]], "relaxed_in": "r²SCAN", "starting_structure": "a calculated one from the Alexandria database"}, "ground_state": {"method": "r²SCAN", "program": "dft", "energy_above_hull_meV_per_atom": 41, "magnetic_order": "none"}, "notes_on_the_results": {"notes": ["In 10²¹ V/m², Vzz comes out as −2.34 (asymmetry 0.00) at Pd. That isn't given as a value, since it's what is left of large parts that cancel, on which our codes have disagreed.", "At Rh1, Rh2 and P, a coarser mesh of k-points may change the gradient by up to a quarter, or by 0.04 × 10²¹ V/m² where it is small."]}, "run_times": {"this_property": ["r²SCAN single point with electric field gradients (12 atoms, 1,152 k-points): 14 s on 16 vCPUs (AMD EPYC).", "r²SCAN single point with electric field gradients (12 atoms, 484 k-points): 56 s on 4 vCPUs (Intel Xeon).", "Together these used 7.5 vCPU-minutes."]}}